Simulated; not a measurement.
{"material": "TiN(001) on Ta-ended TaN(10−11) (tungsten carbide structure)", "family": "metal films on conducting carbides and nitrides", "design": {"metal": "TiN(001)", "substrate": "theta-TaN(10-11):Ta"}, "interface": "TiN(001) on Ta-ended TaN(10−11) (tungsten carbide structure)", "metal_structure": "rock salt", "model": "A clean film on a clean face, at 0 K. It is strained to a common cell with at least six of its atoms to a layer, and never to a smaller one or a multiple of that, even where the two lattices match, so it usually meets the face at many different sites. The work of adhesion is the work to part them, or twice the metal's surface energy if that is less. The contact angle follows from it by the Young–Dupré equation.", "method": "r²SCAN+rVV10 with PAW at 450 eV, in the DFT code. The learned potential PET-MAD searched for the face's reconstruction and the film's placing, and DFT relaxed the lowest that it found, with the ceramic's lower half held and the film's outer layers rigid. There is no dipole correction. Each material's crystal and surface energy, and an insulator's band edges, were calculated once beforehand, and aren't among this design's timed runs.", "check_against_measurements": {"summary": "The work of adhesion was compared with published wetting, mostly read at second hand (Samsonov 1980, Xiao 1996, Nicholas 1998, Frage 2002, and others). Nearly all is of liquid drops, whose works were divided by 0.78, the median ratio of the liquids' measured tensions to the calculated surface energies. Only six pairs on these crystals were scored, too few for a verdict. Changes between Ag, Cu, Co and Ni on TiN were 0.89 J/m² off, against 1.68 for predicting none. The one change of substrate was 2.7 J/m² off, against a single doubtful angle for Co on ZrN, so the least change is supported only for a change of metal. On TiN and TiC, Ag, Cu, Co and Sn came out 0.5 to 1.2 J/m² too high. Pairs that reacted in the laboratory or were disputed were left out, though some are allowed here, such as Co on TiC. The angle was not scored, and the height is unchecked. Those six are all on the rock salt structure. Two that were found later, Cu on Mo₂C and Ag on Ti₂SnC, were missed by 0.1 and 0.2 J/m². The second was calculated to wet fully, so its value is just twice silver's surface energy. The other structures are unchecked, as are films of Sb, Bi and compounds.", "properties": {"work of adhesion": {"bar": "missed, with an error in a change of 1.30 J/m² where at most 0.45 was allowed, on 4 independent changes where 8 were needed", "least_change_taken_as_resolved": "1.5 J/m²"}}}, "warnings": ["This face's ending names its highest atoms, or an ionic crystal's highest cation, which needn't make up its whole outer plane.", "The film is perfectly ordered, and none of its elements is let gather at a face. Its contact angle is only formal."], "caution": "Some of these results are doubtful; see the notes after them.", "work_of_adhesion_J_per_m2": 2.65, "work_to_part_J_per_m2": 2.65, "work_to_part_before_sides_relax_J_per_m2": 3.38, "work_to_part_by_PET_MAD_J_per_m2": 1.89, "given_back_as_sides_relax_J_per_m2": {"film": 0.6, "ceramic": 0.13}, "contact_angle_degrees": 61, "metal_surface_energy_J_per_m2": 1.78, "ceramic_surface_energy_mean_of_both_faces_J_per_m2": 3.71, "first_layer_above_highest_ceramic_atom_angstrom": 2.25, "first_layer_to_nearest_ceramic_atom": {"N–N": {"least_angstrom": 2.75, "mean_angstrom": 2.99, "film_atoms": 10, "film_atoms_near_the_least": 8, "near_means_within_angstrom": 0.35}, "N–Ta": {"least_angstrom": 2.21, "mean_angstrom": 2.59, "film_atoms": 10, "film_atoms_near_the_least": 6, "near_means_within_angstrom": 0.35}, "Ti–N": {"least_angstrom": 2.65, "mean_angstrom": 3.12, "film_atoms": 10, "film_atoms_near_the_least": 2, "near_means_within_angstrom": 0.35}, "Ti–Ta": {"least_angstrom": 2.68, "mean_angstrom": 2.83, "film_atoms": 10, "film_atoms_near_the_least": 9, "near_means_within_angstrom": 0.35}}, "in_the_top_angstrom_of_a_cell_of_the_bare_face": "1 Ta and 1 N", "area_angstrom2": 90.0, "film_principal_strains": [0.0326, -0.0239], "angle_as_laid_between_film_shortest_in_plane_bond_and_face_shortest_repeat_degrees": 5.2, "k_mesh": [4, 2, 1], "crystals": ["TaN is indexed in P-6m2, with a = 2.930 Å, c = 2.880 Å, as DFT relaxed it. It started from the Crystallography Open Database's entry 1538016, which PET-MAD relaxed first."], "structure_relaxed_by_PET_MAD": {"cell_angstrom": [[-5.153, -2.737, 0.0], [7.102, -13.686, 0.0], [0.0, 0.0, 27.622]], "elements": ["N", "N", "N", "N", "N", "N", "N", "N", "Ta", "Ta", "Ta", "Ta", "Ta", "Ta", "Ta", "Ta", "N", "N", "N", "N", "N", "N", "N", "N", "Ta", "Ta", "Ta", "Ta", "Ta", "Ta", "Ta", "Ta", "N", "N", "N", "N", "N", "N", "N", "N", "Ta", "Ta", "Ta", "Ta", "Ta", "Ta", "Ta", "Ta", "N", "N", "N", "N", "N", "N", "N", "N", "Ta", "Ta", "Ta", "Ta", "Ta", "Ta", "Ta", "Ta", "N", "N", "N", "N", "N", "N", "N", "N", "Ta", "Ta", "Ta", "Ta", "Ta", "Ta", "Ta", "Ta", "Ti", "Ti", "Ti", "Ti", "Ti", "Ti", "Ti", "Ti", "Ti", "Ti", "N", "N", "N", "N", "N", "N", "N", "N", "N", "N", "Ti", "Ti", "Ti", "Ti", "Ti", "Ti", "Ti", "Ti", "Ti", "Ti", "N", "N", "N", "N", "N", "N", "N", "N", "N", "N", "Ti", "Ti", "Ti", "Ti", "Ti", "Ti", "Ti", "Ti", "Ti", "Ti", "N", "N", "N", "N", "N", "N", "N", "N", "N", "N", "Ti", "Ti", "Ti", "Ti", "Ti", "Ti", "Ti", "Ti", "Ti", "Ti", "N", "N", "N", "N", "N", "N", "N", "N", "N", "N"], "positions_angstrom": [[0.889, -11.319, 5.5], [1.934, -8.582, 5.5], [2.979, -5.844, 5.5], [-1.13, -5.844, 5.5], [-0.085, -3.107, 5.5], [-4.193, -3.107, 5.5], [3.953, -14.056, 5.5], [4.998, -11.319, 5.5], [3.126, -12.172, 5.764], [4.171, -9.435, 5.764], [0.062, -9.435, 5.764], [1.107, -6.698, 5.764], [-3.001, -6.698, 5.764], [-1.956, -3.96, 5.764], [-0.912, -1.223, 5.764], [2.081, -14.909, 5.764], [2.05, -13.329, 7.324], [3.095, -10.591, 7.324], [-1.013, -10.591, 7.324], [0.032, -7.854, 7.324], [1.076, -5.117, 7.324], [-3.032, -5.117, 7.324], [-1.988, -2.38, 7.324], [6.159, -13.329, 7.324], [1.035, -11.372, 7.636], [2.079, -8.635, 7.636], [-2.029, -8.635, 7.636], [-0.984, -5.898, 7.636], [0.06, -3.16, 7.636], [-4.048, -3.16, 7.636], [4.098, -14.109, 7.636], [5.143, -11.372, 7.636], [0.035, -12.557, 9.235], [1.08, -9.82, 9.235], [2.125, -7.083, 9.235], [-1.984, -7.083, 9.235], [-0.939, -4.346, 9.235], [0.106, -1.608, 9.235], [3.099, -15.294, 9.235], [4.144, -12.557, 9.235], [2.088, -13.342, 9.552], [3.135, -10.61, 9.559], [-0.974, -10.612, 9.548], [0.074, -7.873, 9.542], [1.125, -5.128, 9.544], [-2.973, -5.131, 9.549], [-1.929, -2.395, 9.554], [6.203, -13.341, 9.549], [2.125, -11.803, 11.14], [3.17, -9.068, 11.151], [-0.94, -9.063, 11.121], [0.135, -6.315, 11.128], [1.197, -3.58, 11.143], [-2.905, -3.594, 11.129], [5.231, -14.521, 11.128], [1.084, -14.527, 11.149], [0.062, -12.584, 11.495], [1.086, -9.835, 11.484], [2.157, -7.116, 11.462], [-1.93, -7.101, 11.462], [-0.842, -4.372, 11.499], [0.198, -1.629, 11.478], [3.139, -15.295, 11.456], [4.191, -12.577, 11.496], [0.108, -11.02, 12.95], [1.156, -8.324, 12.956], [2.226, -5.569, 12.938], [-1.788, -5.576, 12.979], [-0.717, -2.822, 13.055], [-4.888, -2.802, 12.941], [3.208, -13.786, 12.958], [4.25, -11.062, 13.078], [2.164, -11.784, 13.346], [3.225, -9.117, 13.42], [-1.036, -9.065, 13.43], [0.187, -6.432, 13.386], [1.342, -3.565, 13.458], [-2.845, -3.497, 13.323], [5.287, -14.575, 13.326], [1.13, -14.552, 13.465], [2.83, -15.109, 15.824], [1.368, -12.446, 15.875], [0.146, -9.769, 15.783], [-1.445, -6.846, 15.801], [4.105, -17.921, 15.892], [0.202, -16.36, 15.886], [-1.162, -13.76, 15.776], [-2.614, -10.721, 15.777], [-4.11, -8.141, 15.859], [1.498, -19.185, 15.647], [0.821, -14.419, 15.686], [-0.63, -11.698, 15.709], [-1.931, -8.868, 15.644], [-3.514, -6.195, 15.656], [2.153, -17.159, 15.865], [3.379, -13.03, 15.843], [2.102, -10.386, 15.02], [0.577, -7.429, 15.663], [-0.972, -4.794, 15.855], [4.638, -15.755, 15.039], [2.178, -17.151, 17.904], [0.783, -14.396, 17.895], [-0.65, -11.652, 17.854], [-2.008, -8.912, 17.864], [-3.512, -6.185, 17.877], [4.773, -15.773, 18.011], [3.354, -13.016, 17.916], [1.939, -10.283, 17.997], [0.538, -7.537, 17.849], [-0.923, -4.796, 17.911], [2.782, -15.086, 17.879], [1.362, -12.339, 17.919], [-0.042, -9.597, 17.864], [-1.471, -6.864, 17.868], [4.179, -17.811, 17.924], [0.197, -16.456, 17.934], [-1.227, -13.699, 17.854], [-2.62, -10.968, 17.863], [-4.053, -8.228, 17.902], [1.595, -19.185, 17.853], [2.779, -15.076, 20.009], [1.358, -12.338, 20.009], [-0.062, -9.601, 20.009], [-1.482, -6.864, 20.009], [4.199, -17.813, 20.009], [0.202, -16.444, 20.009], [-1.218, -13.707, 20.009], [-2.638, -10.97, 20.009], [-4.059, -8.233, 20.009], [1.622, -19.182, 20.009], [0.78, -14.391, 20.01], [-0.64, -11.654, 20.01], [-2.06, -8.917, 20.01], [-3.481, -6.18, 20.01], [2.201, -17.129, 20.01], [3.357, -13.023, 20.01], [1.937, -10.286, 20.01], [0.516, -7.548, 20.01], [-0.904, -4.811, 20.01], [4.777, -15.76, 20.01], [2.201, -17.129, 22.122], [0.78, -14.391, 22.122], [-0.64, -11.654, 22.122], [-2.06, -8.917, 22.122], [-3.481, -6.18, 22.122], [4.777, -15.76, 22.122], [3.357, -13.023, 22.122], [1.936, -10.286, 22.122], [0.516, -7.548, 22.122], [-0.904, -4.811, 22.122], [2.779, -15.076, 22.122], [1.358, -12.338, 22.122], [-0.062, -9.601, 22.122], [-1.482, -6.864, 22.122], [4.199, -17.813, 22.122], [0.202, -16.444, 22.122], [-1.218, -13.707, 22.122], [-2.638, -10.97, 22.122], [-4.059, -8.233, 22.122], [1.622, -19.182, 22.122]]}, "structure_relaxed_by_DFT": {"cell_angstrom": [[-5.153, -2.737, 0.0], [7.102, -13.686, 0.0], [0.0, 0.0, 27.622]], "elements": ["N", "N", "N", "N", "N", "N", "N", "N", "Ta", "Ta", "Ta", "Ta", "Ta", "Ta", "Ta", "Ta", "N", "N", "N", "N", "N", "N", "N", "N", "Ta", "Ta", "Ta", "Ta", "Ta", "Ta", "Ta", "Ta", "N", "N", "N", "N", "N", "N", "N", "N", "Ta", "Ta", "Ta", "Ta", "Ta", "Ta", "Ta", "Ta", "N", "N", "N", "N", "N", "N", "N", "N", "Ta", "Ta", "Ta", "Ta", "Ta", "Ta", "Ta", "Ta", "N", "N", "N", "N", "N", "N", "N", "N", "Ta", "Ta", "Ta", "Ta", "Ta", "Ta", "Ta", "Ta", "Ti", "Ti", "Ti", "Ti", "Ti", "Ti", "Ti", "Ti", "Ti", "Ti", "N", "N", "N", "N", "N", "N", "N", "N", "N", "N", "Ti", "Ti", "Ti", "Ti", "Ti", "Ti", "Ti", "Ti", "Ti", "Ti", "N", "N", "N", "N", "N", "N", "N", "N", "N", "N", "Ti", "Ti", "Ti", "Ti", "Ti", "Ti", "Ti", "Ti", "Ti", "Ti", "N", "N", "N", "N", "N", "N", "N", "N", "N", "N", "Ti", "Ti", "Ti", "Ti", "Ti", "Ti", "Ti", "Ti", "Ti", "Ti", "N", "N", "N", "N", "N", "N", "N", "N", "N", "N"], "positions_angstrom": [[0.889, -11.319, 5.5], [1.934, -8.582, 5.5], [2.979, -5.844, 5.5], [-1.13, -5.844, 5.5], [-0.085, -3.107, 5.5], [-4.193, -3.107, 5.5], [3.953, -14.056, 5.5], [4.998, -11.319, 5.5], [3.126, -12.172, 5.764], [4.171, -9.435, 5.764], [0.062, -9.435, 5.764], [1.107, -6.698, 5.764], [-3.001, -6.698, 5.764], [-1.956, -3.96, 5.764], [-0.912, -1.223, 5.764], [2.081, -14.909, 5.764], [2.05, -13.329, 7.324], [3.095, -10.591, 7.324], [-1.013, -10.591, 7.324], [0.032, -7.854, 7.324], [1.076, -5.117, 7.324], [-3.032, -5.117, 7.324], [-1.988, -2.38, 7.324], [6.159, -13.329, 7.324], [1.035, -11.372, 7.636], [2.079, -8.635, 7.636], [-2.029, -8.635, 7.636], [-0.984, -5.898, 7.636], [0.06, -3.16, 7.636], [-4.048, -3.16, 7.636], [4.098, -14.109, 7.636], [5.143, -11.372, 7.636], [0.035, -12.557, 9.235], [1.08, -9.82, 9.235], [2.125, -7.083, 9.235], [-1.984, -7.083, 9.235], [-0.939, -4.346, 9.235], [0.106, -1.608, 9.235], [3.099, -15.294, 9.235], [4.144, -12.557, 9.235], [2.085, -13.34, 9.552], [3.131, -10.606, 9.558], [-0.978, -10.608, 9.551], [0.069, -7.868, 9.544], [1.121, -5.129, 9.546], [-2.981, -5.13, 9.546], [-1.937, -2.394, 9.552], [6.199, -13.339, 9.55], [2.125, -11.794, 11.138], [3.163, -9.06, 11.152], [-0.948, -9.058, 11.135], [0.122, -6.315, 11.133], [1.186, -3.574, 11.138], [-2.915, -3.584, 11.125], [5.22, -14.521, 11.127], [1.083, -14.525, 11.147], [0.062, -12.575, 11.481], [1.085, -9.825, 11.47], [2.153, -7.107, 11.453], [-1.938, -7.1, 11.448], [-0.854, -4.367, 11.481], [0.184, -1.621, 11.467], [3.13, -15.293, 11.448], [4.18, -12.577, 11.483], [0.1, -11.003, 12.951], [1.154, -8.31, 12.941], [2.206, -5.549, 12.93], [-1.822, -5.566, 12.967], [-0.726, -2.826, 13.038], [-4.902, -2.792, 12.96], [3.194, -13.794, 12.971], [4.241, -11.05, 13.071], [2.145, -11.759, 13.33], [3.222, -9.096, 13.391], [-1.05, -9.046, 13.432], [0.162, -6.419, 13.384], [1.316, -3.57, 13.434], [-2.85, -3.498, 13.305], [5.264, -14.586, 13.318], [1.115, -14.537, 13.435], [2.873, -15.123, 15.793], [1.4, -12.476, 15.842], [0.181, -9.826, 15.736], [-1.444, -6.874, 15.777], [4.143, -17.964, 15.864], [0.238, -16.375, 15.859], [-1.127, -13.77, 15.743], [-2.622, -10.763, 15.767], [-4.064, -8.172, 15.824], [1.539, -19.214, 15.67], [0.862, -14.447, 15.64], [-0.607, -11.729, 15.726], [-1.922, -8.912, 15.643], [-3.491, -6.221, 15.629], [2.176, -17.165, 15.852], [3.404, -13.052, 15.828], [2.115, -10.38, 15.06], [0.58, -7.458, 15.639], [-0.952, -4.824, 15.813], [4.676, -15.803, 15.081], [2.203, -17.175, 17.879], [0.825, -14.423, 17.838], [-0.631, -11.686, 17.839], [-1.971, -8.946, 17.831], [-3.486, -6.206, 17.828], [4.798, -15.798, 17.949], [3.388, -13.025, 17.886], [1.964, -10.306, 17.934], [0.552, -7.553, 17.808], [-0.887, -4.829, 17.872], [2.814, -15.106, 17.839], [1.397, -12.358, 17.874], [-0.016, -9.622, 17.822], [-1.453, -6.889, 17.827], [4.206, -17.83, 17.888], [0.221, -16.48, 17.887], [-1.195, -13.729, 17.811], [-2.593, -10.991, 17.833], [-4.029, -8.254, 17.846], [1.62, -19.21, 17.81], [2.803, -15.099, 19.967], [1.383, -12.362, 19.967], [-0.037, -9.625, 19.967], [-1.458, -6.888, 19.967], [4.224, -17.837, 19.967], [0.227, -16.468, 19.967], [-1.194, -13.731, 19.967], [-2.614, -10.994, 19.967], [-4.034, -8.256, 19.967], [1.647, -19.205, 19.967], [0.805, -14.415, 19.967], [-0.615, -11.678, 19.967], [-2.036, -8.941, 19.967], [-3.456, -6.203, 19.967], [2.225, -17.152, 19.967], [3.382, -13.046, 19.967], [1.961, -10.309, 19.967], [0.541, -7.572, 19.967], [-0.88, -4.835, 19.967], [4.802, -15.784, 19.967], [2.225, -17.152, 22.079], [0.805, -14.415, 22.079], [-0.615, -11.678, 22.079], [-2.036, -8.941, 22.079], [-3.456, -6.203, 22.079], [4.802, -15.784, 22.079], [3.382, -13.046, 22.079], [1.961, -10.309, 22.079], [0.541, -7.572, 22.079], [-0.88, -4.835, 22.079], [2.803, -15.099, 22.079], [1.383, -12.362, 22.079], [-0.037, -9.625, 22.079], [-1.458, -6.888, 22.079], [4.224, -17.837, 22.079], [0.227, -16.468, 22.079], [-1.194, -13.731, 22.079], [-2.614, -10.994, 22.079], [-4.034, -8.256, 22.079], [1.647, -19.205, 22.079]]}, "notes_on_the_results": {"warnings": ["The first layer has been pulled out of shape. For 2 of its 10 N, the nearest atom of the film's other layers is 2.87 to 2.88 Å away, against 2.11 Å as it was laid. Parting the film just behind that layer wasn't calculated."]}, "run_times": ["search of a film's placings with PET-MAD (160 atoms): 144 s on 16 vCPUs (AMD EPYC).", "r²SCAN+rVV10 relaxation of a slab, 5 runs (80 to 160 atoms): 66 to 375 s each on 16 vCPUs (AMD EPYC, Intel Xeon)."]}